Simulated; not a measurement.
{"material": "amorphous Si₅₇Zr₂₂Mg₂₁ oxynitride with 5% N", "nominal_atomic_percent": {"Mg": 7.65, "N": 3.18, "O": 60.41, "Si": 20.75, "Zr": 8.01}, "how_its_cells_were_made": "The learned potential PET-MAD-S 1.6 cooled 6 melts of about 100 atoms (starting temperature 3700 to 4300 K) at 82 to 94 K/ps, with its pressure corrected to DFT's, to 45% of their starting temperature, and then to 300 K in a few ps. VASP, in r²SCAN+rVV10 without spin, then relaxed each glass's atoms and volume at 0 K. Springs kept the hot anions from pairing. So fast a quench leaves more disorder than a real glass has, and the composition may really crystallise or unmix.", "cell": "Number 4 of 6. One cell's values scatter about the glass's.", "atoms_in_the_cell": {"Mg": 8, "N": 2, "O": 61, "Si": 20, "Zr": 8}, "structure": {"method": "A learned potential's quench, last relaxed in r²SCAN+rVV10 by our DFT code.", "cubic_cell_side_angstrom": 10.746, "positions_angstrom": {"Mg": [[9.48, 1.78, 9.18], [8.51, 7.42, 6.08], [7.67, 7.82, 8.84], [3.15, 5.07, 7.99], [4.04, 3.11, 10.4], [7.47, 2.26, 0.92], [8.89, 9.95, 10.49], [1.08, 3.82, 3.98]], "N": [[1.68, 9.49, 6.87], [6.18, 6.57, 2.54]], "O": [[3.71, 0.6, 5.9], [6.47, 0.43, 5.93], [6.5, 4.04, 3.09], [4.43, 6.17, 10.67], [5.89, 2.53, 10.24], [7.93, 9.32, 1.67], [0.67, 10.34, 1.47], [7.09, 6.22, 10.09], [1.16, 1.06, 5.48], [4.99, 9.99, 8.09], [4.21, 8.33, 6.32], [6.91, 1.53, 2.77], [9.87, 0.92, 3.84], [3.01, 3.38, 3.95], [7.48, 9.75, 9.1], [5.22, 2.03, 7.61], [0.65, 7.76, 3.43], [9.98, 6.19, 5.19], [6.93, 8.61, 6.73], [10.56, 3.48, 8.92], [5.23, 9.6, 2.73], [7.54, 1.35, 8.46], [9.11, 1.05, 0.35], [3.15, 9.32, 1.36], [2.8, 9.32, 3.9], [6.19, 0.26, 0.61], [4.87, 5.22, 4.65], [8.65, 6.47, 7.81], [7.4, 5.76, 4.98], [5.59, 7.46, 8.52], [3.49, 0.9, 2.81], [3.61, 3.21, 1.45], [8.29, 3.99, 7.54], [0.58, 4.06, 0.65], [0.15, 5.91, 9.69], [1.23, 1.84, 10.3], [10.48, 3.21, 5.19], [10.09, 10.57, 8.59], [9.26, 7.96, 10.41], [0.01, 5.19, 2.93], [9.32, 3.13, 2.04], [9.38, 1.18, 6.46], [5.93, 8.38, 0.61], [3.34, 3.98, 6.43], [1.11, 7.95, 0.35], [1.92, 10.08, 9.89], [1.27, 2.34, 2.61], [8.14, 3.47, 10.01], [3.79, 1.15, 9.93], [0.28, 8.14, 8.53], [2.14, 7.2, 5.41], [2.08, 1.16, 7.91], [3.07, 6.89, 2.92], [7.79, 2.95, 5.0], [5.23, 4.84, 8.63], [9.55, 9.11, 6.58], [9.07, 5.51, 0.85], [8.93, 7.15, 2.98], [2.71, 6.94, 7.96], [2.5, 3.96, 9.46], [5.24, 2.55, 4.96]], "Si": [[6.37, 9.71, 1.51], [2.19, 7.79, 3.93], [0.06, 9.43, 7.62], [6.72, 2.62, 3.86], [10.36, 1.54, 5.26], [1.06, 3.48, 9.96], [3.66, 10.07, 2.76], [5.54, 6.17, 9.51], [5.15, 1.28, 6.19], [2.91, 2.41, 2.57], [2.28, 0.86, 9.47], [6.27, 5.49, 3.83], [2.64, 7.98, 6.78], [1.67, 9.44, 0.6], [10.27, 6.63, 3.66], [0.05, 7.47, 9.95], [10.06, 4.46, 1.57], [5.41, 8.62, 7.34], [4.09, 3.88, 5.08], [2.2, 0.35, 6.5]], "Zr": [[7.83, 7.18, 1.33], [8.84, 4.43, 5.73], [6.66, 3.26, 8.54], [10.36, 1.25, 1.98], [4.51, 7.22, 1.6], [5.79, 0.5, 9.42], [9.11, 5.11, 9.26], [8.04, 10.54, 7.13]]}}, "density": {"method": "The volume that VASP's r²SCAN+rVV10 gave after the learned potential's quench.", "known_error": "It was 4% from the measured density (root mean square) in 45 oxide glasses and dense films.", "g_per_cm3": 3.33}, "thermal_conductivity": {"method": "Calculated by the harmonic theory of Allen and Feldman, in r²SCAN+rVV10 without spin, by our plane-wave PAW DFT code. That relaxed the cell's atoms again at its volume, to 0.003 eV/Å, and found its force constants by perturbation theory, at 500 eV and Γ. They were interpolated to 4×4×4 wavevectors, with the long-ranged forces of the Born charges. A mode's diffusivity sums its couplings to the others by the heat flux, and we gave that sum's delta function a Gaussian's standard deviation of 1.4 meV, which is four spacings of the lower half of the modes. The modes have Bose–Einstein statistics, and the structure is frozen at every temperature. Anharmonicity, the long free paths of sound waves, any electrons' heat and a film's interfaces are left out.", "known_error": "It usually reads low, and it failed its check on films. For about 55 bulk oxide glasses at room temperature, it gave a median 0.8 of the measured value, and 0.65 to 1.1 for eight in ten. About a quarter of those were measured as diffusivities, which we multiplied by our own heat capacities. For 19 oxide and nitride films the median was 0.8 too, but that range was 0.5 to 1.6, and it predicted the changes between one laboratory's films no better than assuming none. In–Zn and In–Ga–Zn oxides read 0.45 to 0.75, and no oxide of Hf or Zr could be checked. Other temperatures are nearly unchecked, and the cold values can be much lower still, as Si₃N₄'s was at 100 K.", "at_300_k_w_per_m_k": 0.89, "along_x_y_and_z_at_300_k_w_per_m_k": [0.947, 0.917, 0.805], "by_temperature_w_per_m_k": {"100 K": 0.429, "150 K": 0.611, "200 K": 0.737, "250 K": 0.825, "300 K": 0.89, "400 K": 0.975, "500 K": 1.03, "600 K": 1.06}}, "dielectric_response": {"method": "Perturbation theory in r²SCAN+rVV10 by our DFT code, on a shifted 2×2×2 mesh, with the ions' part from the harmonic modes at Γ. One soft mode can dominate that part in a cell.", "known_error": "These weren't themselves checked against measurements. In 356 oxide cells both constants were a median 2% above those of a method in VASP, whose static constant erred by about 25% against measured oxides. That one was 1.6 to 1.8 times too high for five of nine films with much La or Zr, and only 0.4 to 0.6 of the four highest measured constants, those of Nb₂O₅, SrTa₂O₆, LaLuO₃ and a bismuth borate.", "electronic_dielectric_constant": 2.96, "static_dielectric_constant": 8.27, "mean_born_charges_e": {"Mg": 2.09, "N": -2.29, "O": -1.88, "Si": 3.36, "Zr": 4.43}}, "run_times": ["r²SCAN+rVV10 relaxation, perturbation theory with a field and Allen–Feldman sums in our DFT code (99 atoms): 496 s on 16 vCPUs (AMD EPYC)."]}